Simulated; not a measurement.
{"formula": "C6H15NO4", "space_group": "C2", "property": "band gap", "method": {"name": "HSE06, without phonons or spin–orbit coupling, but for the values that name the coupling", "program": "dft", "known_error": "In our tests on crystals of molecules or rare-gas atoms, HSE06's gap was 2 to 4.6 eV narrower than our G₀W₀'s and 3.8 narrower than one measured band gap, though 0.3 above one edge of absorption."}, "notes": ["HSE06's band edges were sought on its k-mesh, at points where the ground state's bands lie at or near their edges, and where its own levels pointed to a narrower gap. So a place that symmetry doesn't fix is usually taken from those bands, and is only rough.", "Coordinates of k are in the reciprocal axes of the conventional cell."], "caution": "The crystal's structure or ground state is in some doubt; see the notes after the results.", "values": {"band_gap_eV": 6.39, "gap_type": "indirect", "valence_top_at": "near k = (1, 0.2, −0.5)", "conduction_bottom_at": "Γ", "least_direct_gap_eV": 6.5, "least_direct_gap_at": "Γ", "band_gap_with_spin_orbit_eV": 6.39}, "structure": {"cell": {"a": 9.805, "b": 7.537, "c": 11.068, "beta": 97.02}, "sites": [["C", "4c", 0.0114, -0.0016, 0.137], ["C", "4c", 0.1183, 0.5096, 0.694], ["C", "4c", 0.1597, 0.1287, 0.3723], ["C", "4c", 0.1672, 0.0255, 0.1542], ["C", "4c", 0.1954, 0.085, 0.5068], ["C", "4c", 0.2248, 0, 0.2888], ["H", "4c", 0.048, 0.126, 0.3502], ["H", "4c", 0.0639, 0.6735, 0.1027], ["H", "4c", 0.0741, 0.4257, 0.7596], ["H", "4c", 0.0774, 0.4645, 0.6031], ["H", "4c", 0.0814, 0.645, 0.7042], ["H", "4c", 0.1462, 0.1783, 0.5632], ["H", "4c", 0.1427, 0.3014, 0.146], ["H", "4c", 0.1599, 0.9518, 0.5267], ["H", "4c", 0.1637, 0.2059, 0.0152], ["H", "4c", 0.1916, 0.2647, 0.3547], ["H", "4c", 0.194, 0.8646, 0.3094], ["H", "4c", 0.1943, 0.5908, 0.4635], ["H", "4c", 0.2005, 0.7412, 0.879], ["H", "4c", 0.2149, 0.9294, 0.0986], ["H", "4c", 0.2074, 0.0865, 0.8093], ["O", "4c", 0.0318, 0.8415, 0.8643], ["O", "4c", 0.0626, 0.1356, 0.8701], ["O", "4c", 0.1249, 0.5719, 0.0886], ["O", "4c", 0.1993, 0.5568, 0.2106], ["N", "4c", 0.1967, 0.2047, 0.1073]], "relaxed_in": "r²SCAN+rVV10", "starting_structure": "a measured one from the Crystallography Open Database"}, "ground_state": {"method": "r²SCAN+rVV10", "program": "dft", "energy_above_hull_meV_per_atom": 193, "band_gap_eV": 4.86, "magnetic_order": "none"}, "notes_on_the_results": {"notes": ["Spin–orbit coupling doesn't change the gap in r²SCAN on this structure, and so is taken not to change HSE06's.", "The remaining notes are on the crystal's structure and ground state.", "Its volume ends 5% smaller than in the measured structure from which it began. The calculation leaves out thermal and zero-point expansion.", "Learned potentials relaxed some other structures of this formula and put them higher, and DFT didn't calculate them, so one may still be lower."]}, "run_times": {"this_property": ["HSE06 single point with band energies (52 atoms, 16 k-points, bands at 4 k-points): 31 s on 16 vCPUs (AMD EPYC).", "r²SCAN single point, 2 runs (52 atoms): 11 s (30 k-points) and 16 s (100 k-points) on 16 vCPUs (AMD EPYC).", "r²SCAN single point with band energies, 2 runs (52 atoms, 30 k-points): 16 s (bands at 38 k-points) and 21 s (bands at 79 k-points) on 16 vCPUs (AMD EPYC).", "r²SCAN+SOC single point with band energies (52 atoms, 30 k-points, with a search for the band edges over many further k-points): 1.7 min on 16 vCPUs (AMD EPYC).", "Together these used 53 vCPU-minutes.", "Of these, the runs added for a study of the band edges with spin–orbit coupling (methods run: r²SCAN, r²SCAN+SOC) used 45 vCPU-minutes.", "A calculation may also rest on runs that weren't added for it."]}}